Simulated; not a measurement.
{"formula": "BAs", "space_group": "F-43m", "property": "point defect", "of": {"defect": "Ge on As's site"}, "method": {"name": "HSE06 supercell at one k-point, with the atoms relaxed from where r²SCAN left them after a search in PBEsol, and corrected for its size, with r²SCAN's changes of energy in a larger supercell of 128 atoms", "program": "VASP 6.6.1, with our DFT code for the band gap and the permittivities, our DFT code for the step to the valence-band top, and pydefect 0.10.1 for the correction", "known_error": "Only two deep acceptors' levels were checked, which were 0.06 and 0.13 eV deeper than measured; those tests had no larger supercell and no relaxation in the hybrid. Any check of this hybrid's levels against measurement, here or in the notes, used r²SCAN's step from the supercell's highest filled level to the valence-band top. None was repeated with the hybrid's own step, which is used here. That step is calculated in our DFT code, and is taken to be the same in VASP."}, "notes": ["Charges from +1 to −1 were calculated, in a supercell of 54 atoms whose images lie 10.1 Å apart. There, at one mean-value k-point, away from Γ, VASP relaxed six defect structures with PBEsol, and then, with r²SCAN, the best at each charge that the defect held. A relaxation stops, often at its first step in the second functional, once it is predicted to gain under 4 meV more in the first or 8 meV in the second, and that gain is counted. One that runs out of steps may have up to 50 meV left. The size correction (after Kumagai and Oba) uses a static permittivity of 9.4.", "Only the nearest neighbours are listed, so longer bonds may be left out.", "The remaining notes are on the crystal's structure and ground state.", "The gap in r²SCAN is typically 20 to 30% too narrow, by our tests."], "caution": "Some of these results are doubtful; see the notes after them.", "structure": {"cell": {"a": 4.784}, "sites": [["B", "4a", 0, 0, 0], ["As", "4c", 0.25, 0.25, 0.25]], "relaxed_in": "r²SCAN", "starting_structure": "a measured one from the Crystallography Open Database"}, "values": {"host_band_gap_eV": 1.83, "stable_charges": [0, -1], "further_charges_may_be_stable": true, "transition_levels": [{"charges": "0/-1", "above_valence_band_eV": null, "below_conduction_band_eV": null}]}, "ground_state": {"method": "r²SCAN", "program": "our DFT code", "energy_above_hull_meV_per_atom": 19, "magnetic_order": "none"}, "notes_on_the_results": {"notes": ["VASP then relaxed the perfect cell and three of the defect's structures in HSE06, on the same lattice. The perfect cell's atoms hardly moved. The valence-band top is the perfect cell's highest level, moved by HSE06's own step from its k-point to the true top, and the gap of 1.8 eV is HSE06's by our DFT code. The step from the perfect cell's highest filled level to the valence-band top is 0.38 eV, by two HSE06 runs in our DFT code on r²SCAN's structures: the perfect supercell at its one k-point, and the crystal's own cell on a k-mesh. Having only one k-point shifts that level, usually downwards through the exact exchange, and counting the step from it cancels that error.", "A carrier is widely spread in the hybrid. In so small a cell its exchange with itself and the size correction then make its level too deep, so that isn't settled. In our tests such acceptors came out 0.15 to 0.35 eV deeper than measured.", "A charge of +1 isn't counted, since its last carriers are probably the band's own, which only so small a cell holds near the defect.", "With r²SCAN, VASP also relaxed the states that are stable or nearly so in a larger supercell, of 128 atoms whose images lie 13.5 Å apart, and corrected them likewise. That changed their energies by −0.08 eV at +1 and 0.00 eV at −1. HSE06 wasn't run in that cell, and its energies at those charges are given the same changes.", "As the Fermi level rises through the gap, the defect's charge seems to go from +1 to 0, then −1. (+1/0) isn't settled, and came out 0.04 eV above the valence-band top and 1.79 eV below the conduction-band bottom. (0/−1) isn't settled, and came out 0.23 eV above the valence-band top and 1.60 eV below the conduction-band bottom.", "Counting from the valence-band top, the study from r²SCAN's energies, in the same gap, has (0/−1) shallow, about 0.074 eV from the valence-band top by a hydrogen-like model.", "At a charge of −1, it has 4 B at 2.07 Å, where As had 4 B at 2.07 Å. At a charge of 0, with one unpaired electron and 32% of the atoms' spin on one Ge, three B and two As, it has 4 B at 2.06 to 2.10 Å, where As had 4 B at 2.07 Å. At a charge of +1, it has 4 B at 2.05 to 2.12 Å, where As had 4 B at 2.07 Å.", "The defect's own relaxation in HSE06 gained 0.00 eV at +1, 0.00 eV at 0 and 0.00 eV at −1. At a charge of +1 and 0 a carrier has a wide orbital, which in so small a cell gains up to 0.18 eV too much by exchange with itself, so it may be bound that much less.", "The following capture's numbers are only for information, and aren't settled, since its level isn't. At a charge of 0 the defect can capture an electron from the conduction-band bottom, which frees 1.60 eV. The atoms then move, by 0.3 amu^½ Å in mass-weighted distance, and give 0.07 eV to phonons, so the emission peaks at 1.53 eV. They relax too little within the cell for the phonons' energy to be told from noise, but by a classical estimate the band is 0.14 eV wide at half its height at 300 K. As it came, that energy is 84 meV, for a Huang–Rhys factor of 0.8, which is only for information. The two states' parabolas cross 8.9 eV up, which is the classical barrier to capture without light. Any error in HSE06's gap passes into these energies."]}, "run_times": {"this_property": ["Our DFT code, r²SCAN single point (2 atoms, 7×7×7 k-mesh): 3 s on 4 vCPUs (AMD EPYC).", "Our DFT code, HSE06 single point with band energies (2 atoms, 8×8×8 k-mesh, bands at 2 k-points): 8 s on 16 vCPUs (AMD EPYC).", "Our DFT code, r²SCAN single point with band energies (2 atoms, 9×9×9 k-mesh, bands at 4 k-points): 4 s on 4 vCPUs (AMD EPYC).", "Our DFT code, r²SCAN DFPT Γ-point phonons, permittivity and Born charges with their ground state (2 atoms, 7×7×7 k-mesh, 7×7×7 k-mesh for the density and further k-points of its own for the field's response): 9 s on 4 vCPUs (AMD EPYC).", "pydefect, finite-size charge corrections, 12 runs: 2 to 3 s each on 4 vCPUs (Intel Xeon), summing to 25 s.", "Our DFT code, HSE06 single point of the perfect supercell for the step to the valence-band top (54 atoms, 1 k-point): 2.2 min on 16 vCPUs (Intel Xeon).", "Our DFT code, HSE06 single point with band edges for the step to the valence-band top (2 atoms, 891 k-points): 61 s on 16 vCPUs (Intel Xeon).", "Its runs, timed or not, include those on the perfect crystal, and the semilocal search for the defect's structures."]}}